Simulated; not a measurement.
{"formula": "CsCuBe2F8", "space_group": "R-3", "property": "relaxed structure and formation energy", "method": {"name": "r²SCAN", "program": "dft", "known_error": "On oxides and halides in our tests, it missed measured formation enthalpies by 0.07 eV per atom and volumes by 1% on average. Its competing phases and elements may have used any of our builds. Put on one zero, their energies agreed within 0.13 meV per atom in nine of ten, but about one magnetic run in fifty ended in another state."}, "notes": ["A learned potential took the relaxation's first steps, and DFT finished it. No distortion of lower symmetry was looked for, except any that an order of spins or orbitals brings, so the crystal may be unstable against one.", "The hull is built from a list of measured and predicted phases of these elements, in the same method. Most of those were relaxed by a learned potential and then loosely by DFT, which in a few left the potential's cell as it was.", "In our tests the cohesive energies of 22 transition metals missed by 0.4 eV per atom on average, and a compound carries its elements' errors in proportion.", "A label such as F1 counts that element's sites, in the structure's order.", "The formation energy is relative to bcc Cs, fcc Cu, hcp Be and F₂ molecules.", "Our list of phases has no other structure of this formula, so none was compared.", "r²SCAN can choose the wrong magnetic order, or give one to a crystal that really has none."], "caution": "Some of these results are doubtful; see the notes after them.", "values": {"formation_energy_eV_per_atom": -2.836, "energy_above_hull_meV_per_atom": 17, "cohesive_energy_eV_per_atom": 4.44, "band_gap_eV": 1.74, "gap_is_direct": false, "least_direct_gap_eV": 1.8, "density_g_per_cm3": 3.55, "volume_Å3_per_atom": 14.3, "magnetic_order": "ferromagnetic", "kind_of_order_is_decided_in_this_method": false, "net_moment_μB_per_formula_unit": 2.0, "dimensions_of_bonding": 3, "is_polar": false, "nearest_neighbours_Å": {"Be–F": 1.49, "Cu–F": 1.89, "Cs–F": 3.01}, "neighbours": {"Cs": "12 F (6 at 3.01 and 6 at 3.68 Å) [6 more F at 4.39 Å]", "Cu": "6 F at 1.89 Å [CuF₆ octahedron]", "Be": "4 F (1 at 1.49 and 3 at 1.58 Å) [BeF₄ tetrahedron]", "F1": "1 Be at 1.49 Å and 3 Cs at 3.01 Å", "F2": "1 Be at 1.58 Å, 1 Cu at 1.89 Å and 1 Cs at 3.68 Å"}, "shortest_distances_of_other_pairs_Å": {"Cu–Be": 3.21, "Cs–Be": 3.85}, "lowest_mixture_of_other_formulas": [{"formula": "BeF2", "space_group": "P3_121", "share_of_atoms": 0.5, "formation_energy_eV_per_atom": -3.503, "structure_is_from": "the Materials Project"}, {"formula": "CsCuF4", "space_group": "P4/mmm", "share_of_atoms": 0.5, "formation_energy_eV_per_atom": -2.202, "structure_is_from": "our own calculations"}], "energy_above_that_mixture_meV_per_atom": 17}, "structure": {"cell": {"a": 4.793, "c": 25.881}, "sites": [["Cs", "3a", 0, 0, 0], ["Cu", "3b", 0, 0, 0.5], ["Be", "6c", 0, 0, 0.2298], ["F", "6c", 0, 0, 0.2875], ["F", "18f", 0.0061, 0.3779, 0.8761]], "relaxed_in": "r²SCAN", "before_relaxation": {"source": "a calculated one from the Alexandria database", "space_group": "R-3", "cell": {"a": 4.91, "c": 25.673}, "sites": [["Cs", "3a", 0, 0, 0], ["Cu", "3b", 0, 0, 0.5], ["Be", "6c", 0, 0, 0.2309], ["F", "6c", 0, 0, 0.2896], ["F", "18f", 0.0074, 0.3848, 0.8776]]}}, "notes_on_the_results": {"notes": ["Through its 6 F, Cu shares corners with 6 Be. Through its 4 F, Be shares corners with 3 Cu. That count leaves out Cs.", "The magnetic order is undecided, since the lowest states are too close to rank with confidence.", "The band gap runs from the top of the valence bands at the zone-boundary point k = (0.5, 0, 0.5) in the majority spin to the bottom of the conduction bands at the zone-boundary point k = (0, 0.5, 1) in the other. The least direct gap within one spin lies at the zone-boundary point k = (0, 0.5, 1). Here k is in the reciprocal axes of the conventional cell.", "Without a U, the gap in r²SCAN of a compound with moments on an open d shell can be several times too narrow."]}, "run_times": {"relaxation_and_ground_state": ["The learned potential PET-MAD, first guess at the structure, which DFT may not use (12 atoms): 11 s on 4 vCPUs (Intel Xeon).", "r²SCAN single point, 7 runs: from 4 s (12 atoms, 32 k-points, light settings) to 12 s (12 atoms, 4×4×4 k-mesh, spin-polarised, light settings) on 4 vCPUs (Intel Xeon), summing to 62 s.", "r²SCAN single point, 4 runs (spin-polarised): from 14 s (12 atoms, 256 k-points) to 77 s (48 atoms, 64 k-points) on 16 vCPUs (Intel Xeon), summing to 2.1 min.", "r²SCAN relaxation (12 atoms, 64 k-points, spin-polarised, 7 steps): 11 s on 16 vCPUs (Intel Xeon).", "r²SCAN single point with band energies, 2 runs (12 atoms, 256 k-points, spin-polarised): 11 s (bands at 18 k-points) and 14 s (bands at 69 k-points) on 16 vCPUs (Intel Xeon).", "Together these used 49 vCPU-minutes."]}}